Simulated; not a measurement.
{"formula": "InAsF6", "space_group": "R-3", "property": "large polarons", "method": {"name": "r²SCAN, by Fröhlich's model and Feynman's solution of it, from the band masses, the Born charges and the vibrations at Γ", "program": "dft", "known_error": "In our tests on six simple semiconductors and halides, the electrons' coupling lay within 20% of the value that follows from measurements in five (listed by Devreese, arXiv:cond-mat/0004497) and was half of it in CuCl (whose measured phonon we took from memory), and holes, edges of d or f bands and compounds of Pb, Bi or Po weren't tested."}, "notes": ["Spin–orbit coupling is left out. Where an edge is made of the levels of In or As, other than s levels, it can change that carrier's mass severalfold, and the other values change with the mass.", "Masses are in electron masses, at the polar phonons' energy from each band edge, and α is the Fröhlich coupling. The model leaves out short-range forces, which can trap a carrier whatever its α.", "Here k is in the reciprocal vectors of the cell that is given.", "The remaining notes are on the crystal's structure and ground state.", "The gap of a halide in r²SCAN is typically 25 to 35% too narrow, by our tests."], "caution": "Some of these results are doubtful; see the notes after them.", "values": {"electron_frohlich_coupling": 8.96, "electron_polaron_binding_meV": null, "electron_polaron_mass_m_e": null, "hole_frohlich_coupling": 22.7, "hole_polaron_binding_meV": null, "hole_polaron_mass_m_e": null, "mean_longitudinal_polar_phonon_meV": 20}, "structure": {"cell": {"a": 7.447, "c": 7.561}, "sites": [["In", "3a", 0, 0, 0], ["As", "3b", 0, 0, 0.5], ["F", "18f", 0.0593, 0.2128, 0.6344]], "relaxed_in": "r²SCAN", "starting_structure": "a calculated one from the Materials Project"}, "ground_state": {"method": "r²SCAN", "program": "dft", "energy_above_hull_meV_per_atom": 279, "magnetic_order": "none"}, "notes_on_the_results": {"notes": ["ε∞ is 2.57 and ε₀ is too large to be sure of, and 1/ε∞ − 1/ε₀, as a mean over directions, is 0.347. The longitudinal polar modes that screen most lie between 11 and 88 meV. One mean stands for them only roughly.", "Electrons, at the zone-boundary point k = (0.5, 0, 0.5): the conductivity mass is 0.80, and α uses ⟨√m⟩² = 0.82. Summed over the polar modes, α is 8.96, and with a mean phonon of 20 meV the length √(ħ/2mω) is 15.2 Å. The polaron is bound by 229 meV, and its mass is 64. The polaron's binding and mass count as no value, since so strongly coupled a carrier may well trap itself and hop, which a large polaron's model doesn't describe.", "Holes, at a point near k = (0.06, 0.61, 0.58): the conductivity mass is 4.3, and α uses ⟨√m⟩² = 5.2. Summed over the polar modes, α is 22.65, and with a mean phonon of 20 meV the length √(ħ/2mω) is 6.1 Å. The polaron is bound by 1140 meV, and its mass is 52000. With the band's anisotropy, the coupling is taken to add to the polaron's mass as α = 28.19 would in a round band. By direction and band, the masses run from about 2.0 to 14 or more, so one mass stands for them only roughly. The polaron's binding and mass count as no value, since so strongly coupled a carrier may well trap itself and hop, which a large polaron's model doesn't describe."]}, "run_times": {"this_property": ["r²SCAN DFPT Γ-point phonons, permittivity and Born charges with their ground state (8 atoms, 81 k-points, further k-points of its own for the field's response): 23 s on 16 vCPUs (AMD EPYC).", "r²SCAN single point with band energies, 2 runs (8 atoms, 81 k-points): 2 s (bands at 1 k-point) and 8 s (bands at 189 k-points) on 4 vCPUs (AMD EPYC).", "r²SCAN single point with band energies (8 atoms, 81 k-points, bands at 393 k-points): 9 s on 16 vCPUs (Intel Xeon).", "Together these used 9.2 vCPU-minutes."]}}